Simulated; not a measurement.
{"formula": "Li5TaO5", "space_group": "C2/m", "property": "point defect", "of": {"defect": "W on Ta's site"}, "method": {"name": "r²SCAN supercell at one k-point, searched from several starting structures in PBEsol, relaxed in VASP, given its energies by single points in our DFT code, corrected for its size, and set against HSE06's band edges", "program": "VASP 6.6.1 for the supercells' structures, with our DFT code for their energies, our DFT code for the band edges and the permittivity, and pydefect 0.10.1 for the correction", "known_error": "Twenty donors' levels were 0.15 eV from measured ones on average, but the seven deeper than 0.1 eV were 0.4 off and the worst 1.4; formation energies were 0.5 eV off for Schottky and Frenkel pairs, nearly all in halides, and a like calculation of neutral oxygen vacancies was 0.8 eV off. All those tests but the oxygen vacancies' had VASP's energies for the supercells, and not our DFT code's. The cells weren't relaxed again in our DFT code, which would usually change the energies only slightly. A capture's relaxation and emission peak are more sensitive to that."}, "notes": ["Charges from +1 to −1 were calculated, in a supercell of 88 atoms whose images lie 9.7 Å apart. There, at one mean-value k-point, away from Γ, VASP relaxed eleven defect structures with PBEsol, and then, with r²SCAN, the best at each charge that the defect held. A relaxation stops, often at its first step in the second functional, once it is predicted to gain under 4 meV more in the first or 8 meV in the second, and that gain is counted. One that runs out of steps may have up to 50 meV left. The size correction (after Kumagai and Oba) uses a static permittivity of 12 to 33 by axis.", "Where W has a partly filled d or f shell, its levels are less sure, since r²SCAN misplaces such a shell.", "Each charge's spin was chosen at a k-point that splits degenerate levels, and in PBEsol unless another came close there, so a higher one may be the true one. Only the nearest neighbours are listed, so longer bonds may be left out. In such a compound of Ta, HSE06's gap may be too wide as well as too narrow, and the levels' depths err with it. The edges' error also passes into the formation energies of charged states, and of those with a shallow or localised carrier.", "Spin–orbit coupling is left out, though it is strong in the 5d shell of W, so any level or spin that involves that shell is less sure.", "The remaining notes are on the crystal's structure and ground state.", "In a wide-gap oxide of Ti, V, Nb, Ta, Mo or W, the gap in r²SCAN is typically 0 to 15% below the measured edge of absorption, by our tests."], "caution": "Some of these results are doubtful; see the notes after them.", "values": {"host_band_gap_eV": 5.37, "stable_charges": [1, 0, -1], "transition_levels": [{"charges": "+1/0", "above_valence_band_eV": 3.85, "below_conduction_band_eV": 1.51}, {"charges": "0/-1", "above_valence_band_eV": 4.61, "below_conduction_band_eV": 0.76}], "formation_energy_with_fermi_level_at_valence_band_top_eV": {"+1": -3.1, "0": 0.75, "-1": 5.36}, "formation_energy_with_fermi_level_in_mid_gap_eV": -0.42, "growth_for_these_energies": {"favours_the_defect": "most", "chemical_potentials_from_elements_at_0_K_eV": {"W": 0.0, "Ta": -2.86}, "in_equilibrium_with": ["elemental W", "solid Li₂O from the Materials Project", "solid Li₈Ta₂O₉ (structure by analogy)", "solid Li₆WO₆ from OQMD"]}, "unpaired_electrons": {"+1": 0, "0": 1, "-1": 2}, "capture_of_a_carrier": {"charge_before": 0, "captures": "hole", "zero_phonon_line_eV": 3.85, "relaxation_energy_eV": 1.06, "mean_phonon_energy_meV": 93, "huang_rhys_factor": 11.4, "classical_barrier_to_nonradiative_capture_eV": 1.85, "emission_peak_if_radiative_eV": 2.79, "emission_width_at_300_K_eV": 0.76}}, "structure": {"cell": {"a": 9.709, "b": 3.993, "c": 5.794, "beta": 108.64}, "sites": [["Li", "2a", 0, 0, 0], ["Li", "4i", 0.2856, 0, 0.1535], ["Li", "4i", 0.3081, 0, 0.6393], ["Ta", "2c", 0, 0, 0.5], ["O", "2d", 0, 0.5, 0.5], ["O", "4i", 0.1459, 0, 0.3265], ["O", "4i", 0.1569, 0, 0.8177]], "relaxed_in": "r²SCAN", "starting_structure": "a calculated one from the Materials Project"}, "ground_state": {"method": "r²SCAN", "program": "our DFT code", "energy_above_hull_meV_per_atom": 4, "magnetic_order": "none"}, "notes_on_the_results": {"notes": ["Aligned by the mean electrostatic potential, HSE06's valence-band top lies 0.76 eV below r²SCAN's, and its conduction-band bottom 0.30 eV above r²SCAN's, whose gap is 4.31 eV with the supercell's settings. These values leave out spin–orbit coupling, which narrows the ground state's gap by 0.05 eV. Unless it is said below, a deep level stays put while those edges move, so its depth changes by that edge's shift.", "The formation energies and levels are from single points in our DFT code with r²SCAN, at the same k-point, on the structures that VASP relaxed: the perfect cell's and the defect's at charges of +1, 0 and −1. The elements' energies are our DFT code's too, as the chemical potentials are. The structures, the spins, the orbitals that decide which states count and the relaxation that follows a capture are VASP's. So are r²SCAN's own gap and band edges above, and the energy by which the perfect crystal traps a carrier, which therefore compares only roughly with the energies here.", "At a charge of +1, it has 6 O at 1.92 to 1.94 Å, where Ta had 6 O at 1.99 Å. At a charge of 0, with one unpaired electron and 76% of the atoms' spin on one W, it has 6 O at 1.92 to 2.01 Å, where Ta had 6 O at 1.99 Å. At a charge of −1, with two unpaired electrons and 78% of the atoms' spin on one W, it has 6 O at 2.00 to 2.03 Å, where Ta had 6 O at 1.99 Å.", "These energies put the crystal 4 meV per atom above its competing phases of other formulas, which is within the functional's error, so it is taken as level with them, which narrows the chemical potentials' range or fixes them.", "At a charge of 0 the defect can capture a hole from the valence-band top, which frees 3.85 eV. The atoms then move, by 1.1 amu^½ Å in mass-weighted distance, and give 1.06 eV to phonons, so the emission peaks at 2.79 eV. Of that relaxation, 0.49 eV is the correction for the cell's size, mostly for the ions' polarisation beyond it. The motion and its forces are only those within the cell. By the forces that set off that motion, the phonons' mean energy is 93 meV, and so the Huang–Rhys factor is 11. That makes the band 0.74 eV wide at half its height in the cold, and 0.76 eV at 300 K. The two states' parabolas cross 1.8 eV up, which is the classical barrier to capture without light. Any error in HSE06's gap passes into these energies. Stiff modes rule the phonons' mean energy, so the Huang–Rhys factor is a lower bound. This isn't the light of a transition within W's own d or f shells, which wasn't calculated. The hole is taken from its band's edge, though by this method it first traps itself in this crystal, by 0.81 eV, which would lower the zero-phonon line by as much. In our tests in GaN, this method's emission peaks were 0.15 to 0.9 eV too low.", "O₂ is taken as no richer than at 1000 K and 1 bar, and all else is at 0 K. With the Fermi level less than 3.10 eV above the valence-band top its energy is below zero, so it would form until it had pushed the Fermi level back.", "The remaining notes are on the crystal's structure and ground state.", "Learned potentials relaxed some other structures of this formula and put them higher, and DFT didn't calculate them, so one may still be lower."]}, "run_times": {"this_property": ["Our DFT code, r²SCAN single point, 5 runs: from 6 s (11 atoms, 100 k-points) to 50 s (88 atoms, 1 k-point, spin-polarised) on 4 vCPUs, summing to 2.4 min.", "Our DFT code, HSE06 single point with band energies (11 atoms, 50 k-points, bands at 5 k-points): 25 s on 16 vCPUs (AMD EPYC).", "Our DFT code, r²SCAN single point with band energies (11 atoms, 240 k-points, bands at 4 k-points): 8 s on 4 vCPUs (AMD EPYC).", "Our DFT code, r²SCAN DFPT Γ-point phonons, permittivity and Born charges with their ground state (11 atoms, 100 k-points, further k-points of its own for the field's response): 19 s on 16 vCPUs (AMD EPYC).", "pydefect, finite-size charge corrections, 13 runs: 2 to 3 s each on 4 vCPUs (AMD EPYC), summing to 37 s.", "Its runs, timed or not, include those on the perfect crystal, and any on an element, but not those behind its hull of competing phases."]}}